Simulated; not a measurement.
{"formula": "Sc2MgAu2", "space_group": "P4/mbm", "property": "Bader charges", "method": {"name": "r²SCAN, with Bader's analysis of the density", "program": "our DFT code", "known_error": "In our tests on over 100 crystals, our DFT code's and VASP's mean charges of an element differed by 0.01 e in the median, and by about 0.3 e at most, in perchlorates, where our DFT code's match a calculation with all the electrons."}, "notes": ["A Bader charge is not an oxidation state: in a salt it's usually smaller, and in an alloy it also counts how the atoms share the space.", "Our own script averages the atoms' charges, and gives any maximum of the density on a bond between two like atoms of a non-metal or metalloid to those atoms.", "Electrons between the atoms, as in an electride, count as an atom's unless the density has a maximum there.", "The values leave out spin–orbit coupling."], "values": {"mean_charges_e": {"Sc": 1.62, "Mg": 1.29, "Au": -2.26}, "mean_basin_volumes_Å3": {"Sc": 11.6, "Mg": 10.0, "Au": 34.3}}, "structure": {"cell": {"a": 7.676, "c": 3.457}, "sites": [["Sc", "4g", 0.1608, 0.6608, 0], ["Mg", "2b", 0, 0, 0.5], ["Au", "4h", 0.3632, 0.8632, 0.5]], "relaxed_in": "r²SCAN", "starting_structure": "a calculated one from the Open Quantum Materials Database"}, "ground_state": {"method": "r²SCAN", "program": "our DFT code", "energy_above_hull_meV_per_atom": 0, "magnetic_order": "none"}, "run_times": {"this_property": ["Our DFT code, r²SCAN single point with Bader charges (10 atoms, 448 k-points): 26 s on 4 vCPUs (AMD EPYC)."]}}